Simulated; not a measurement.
{"formula": "MgO", "crystal": "MgO", "space_group": "Fm-3m", "property": "how much a point defect lowers the lattice thermal conductivity", "of": {"defect": "B on Mg's site", "site": "4a (0, 0, 0)", "charge": 1, "unpaired_electrons": 0, "guest's_distance_from_that_site_in_r²SCAN_Å": 0.9, "masses_amu": {"B": 10.8, "Mg": 24.3}, "1e20_per_cm3_as_percent_of_the_atoms": 0.092}, "series": ["Defects on Mg's site in MgO, at a charge of +1, as scatterers of heat", "B on Mg's site in MgO, at each charge, as a scatterer of heat", "B on Mg's site in different crystals, at a charge of +1, as a scatterer of heat"], "method": {"programs": "VASP 6.6.1 for the forces, phono3py 4.13 for three-phonon scattering and the Boltzmann equation, FourPhonon 1.3 for four-phonon scattering, and our own scripts for the sum over the three lowest branches, isotope scattering (by Tamura's formula), relaxations, force constants and T-matrix", "steps": ["The defect's spin and starting structure were taken from a separate search of ours in VASP, among several structures. By that search's energies in r²SCAN, set against HSE06's band edges, this is its stable charge for Fermi levels from 0 to 5.52 eV above the valence-band top, in a gap of 6.54 eV.", "It was relaxed in r²SCAN in supercells of 64 and 216 sites, and from r²SCAN's structure in HSE06 and in PBEsol in 64, each at that method's own lattice constants, in a uniform background charge. Since one k-point can distort a defect in the small supercell, r²SCAN relaxed it there with 4 symmetric ones, and the force that one alone then leaves was taken out of the other two methods' relaxations. Its distances and stretching constants are given for the large supercell in r²SCAN, and for the small one in the other two.", "In each of those, force constants were calculated for the guest and its first neighbours, and for any far-moved or spin-bearing atoms and their neighbours, by moves of ±0.02 Å, with symmetry used for equivalent atoms. In r²SCAN's small supercell that was done for the nearest 20 atoms, out to about the second neighbours, and every method takes the outer ones' part from there. HSE06 and PBEsol take the change from the small supercell to the large one from r²SCAN. Further out, to about 8 Å, the change in the force constants comes from the defect's strain and the pure crystal's third-order constants.", "Each phonon's rate of scattering is the T-matrix's, which holds to all orders for one defect in an endless crystal (after Mingo and others, 2010). It's averaged over the defect's orientations, multiplied by the concentration, and added to the phonon's other rates. A rate that is given for a frequency is a weighted mean over the phonons within about 12% of it, each scaled to it as the fourth power (or within about 20% and as the square, for the pure crystal's). So near a sharp resonance it can be far from the rate at that very frequency. Mass and bonds interfere, so their separate parts don't add up to the whole. A resonance here is a frequency at which one scattering channel's phase shift rises through an odd multiple of π/2, where that channel scatters as strongly as it can. It may be sharp or very broad, and is counted only if the shift goes on by at least 0.1π before it falls back. The shifts are found with the crystal's spectrum smoothed over about 0.2% of its highest frequency, so a resonance that needs a sharper feature of that spectrum, such as a flat band's edge, isn't counted. In 200 tests on coarser grids of frequencies and wavevectors, 96% gave the same result within 3%. In the others the lowest resonance moved by up to 60%, or was found on only one grid.", "The pure crystal was relaxed in each method, at 0 K and with no thermal expansion. HSE06's was relaxed in r²SCAN with the hybrid's change in the forces and stress added, as found in a supercell of 64 atoms.", "Its harmonic force constants come from moving each atom by ±0.02 Å, in r²SCAN in a supercell of 216 atoms. HSE06's and PBEsol's are those, plus the method's own difference from r²SCAN in 64 atoms. Each supercell has one k-point, away from Γ, and a cutoff of 420 eV. The dipoles' long-range part has VASP's Born charges in PBEsol, and the electronic permittivity in r²SCAN from our DFT code. It's multiplied by 1.01 in HSE06 and 0.92 in PBEsol, as fitted to their distant force constants.", "Its third- and fourth-order constants were fitted to the forces in small, randomly shaken supercells, in r²SCAN and in PBEsol. HSE06 has no fit of its own. It takes r²SCAN's, with the third order multiplied by 0.98, the ratio of the two methods' cubic forces in one shaken supercell.", "The conductivity is the lattice's alone, with three-phonon, four-phonon and natural isotope scattering, and is a mean over directions unless one is named. Relaxation times were summed over a mesh of 29,791 wavevectors, except in the three lowest branches, which our own script summed over 6,000 distinct ones that crowd towards Γ. There the three- and four-phonon rates are interpolated, with the three-phonon ones near Γ calculated on meshes two and four times as fine. For longer waves than were calculated, both are taken to fall as the square of the frequency. What the full solution of the Boltzmann equation adds to the relaxation times' result was taken from a mesh of 9,261 wavevectors, and the tunnelling between branches was added."], "known_error": "This method missed our pass mark against measurements at 300 K. For 11 impurities that give few free carriers, r²SCAN's added thermal resistivity is typically off by a factor of 1.6, either way, where the mark was 1.5. The worst three are off by 2.5 to 3, and the conductivity itself typically by 22%. Of 21 pairs of their samples that differ clearly, 15 are in the right order. A twelfth impurity gave no result. No oxide is in that check. It's much worse for dopants that give free carriers. For five in Si, 3C-SiC and GaN, the measured added resistivity is typically four times r²SCAN's, and can be far more, probably because the carriers' own scattering is left out. So these values aren't those of a crystal with that many free carriers. The change in the force constants is cut off beyond the nearest atoms, in every method alike. Against r²SCAN's own forces for a frozen sound wave, on ten dopants, that put the bonds' part of the scattering off by about 10% in the middle of the acoustic band, and by a typical factor of 1.5 (2.7 at worst) at the lowest frequencies tested, either way. Against published calculations of 12 defects, r²SCAN's added resistivity is within 40% for nine. For three shallow dopants it's about two to four times smaller than theirs, which we haven't explained."}, "results": {"r²SCAN": {"mean_conductivity_at_300_K_without_free_carriers_W_per_m_K": {"pure": 50.4, "1e17 per cm³": 50.3, "1e18 per cm³": 50.1, "1e19 per cm³": 48.3, "1e20 per cm³": 37.1, "1e21 per cm³": 18.1}, "defects_per_cm3_that_lower_it_by": {"a tenth": 2.7e+19, "half": 3.9e+20}, "with_1e20_defects_per_cm3": {"fall_at_300_K_percent": 26, "added_thermal_resistivity_at_300_K_m_K_per_kW": 7.1, "conductivity_at_300_K_with_part_of_the_scattering_W_per_m_K": {"the change of mass alone": 48.0, "the change of the bonds alone": 36.4}, "other_conductivities_W_per_m_K": {"at 200 K": {"pure": 81.8, "with_defects": 54.2}, "at 400 K": {"pure": 36.0, "with_defects": 28.6}, "at 600 K": {"pure": 22.3, "with_defects": 19.3}, "with boundaries that limit free paths to 20 nm, at 300 K": {"pure": 19.7, "with_defects": 15.6}, "with boundaries that limit free paths to 100 nm, at 300 K": {"pure": 32.9, "with_defects": 23.9}, "with boundaries that limit free paths to 1000 nm, at 300 K": {"pure": 44.2, "with_defects": 31.7}}, "below_which_half_of_the_heat_is_carried_by_relaxation_times_at_300_K": {"frequency_THz": {"pure": 6.9}, "free_path_nm": {"pure": 33}}, "mean_scattering_rates_of_phonons_at_300_K_per_ns": {"2 THz": {"by_the_defects": 1.1, "by_their_mass_alone": 0.026, "by_their_bonds_alone": 1.1, "in_the_pure_crystal": 55}, "3 THz": {"by_the_defects": 5.3, "by_their_mass_alone": 0.13, "by_their_bonds_alone": 5.5, "in_the_pure_crystal": 140}, "4 THz": {"by_the_defects": 16, "by_their_mass_alone": 0.43, "by_their_bonds_alone": 19, "in_the_pure_crystal": 300}, "6 THz": {"by_the_defects": 150, "by_their_mass_alone": 2.2, "by_their_bonds_alone": 190, "in_the_pure_crystal": 330}, "8 THz": {"by_the_defects": 150, "by_their_mass_alone": 8.9, "by_their_bonds_alone": 150, "in_the_pure_crystal": 370}, "12 THz": {"by_the_defects": 210, "by_their_mass_alone": 15, "by_their_bonds_alone": 210, "in_the_pure_crystal": 540}}}, "lowest_resonance": {"frequency_THz": 6.2}, "the_guest's_neighbours": [{"to": "3 O", "distance_Å": 1.41, "stretching_constant_eV_per_Å2": 18.9}, {"to": "3 O", "distance_Å": 2.83, "stretching_constant_eV_per_Å2": -1.6}], "Mg's_neighbours_in_the_pure_crystal": [{"to": "6 O", "distance_Å": 2.1, "stretching_constant_eV_per_Å2": 1.4}], "principal_stiffnesses_against_moving_that_atom_alone_eV_per_Å2": {"B": [16.6, 41.2, 41.2], "Mg in the pure crystal": [12.3, 12.3, 12.3]}}, "HSE06": {"mean_conductivity_at_300_K_without_free_carriers_W_per_m_K": {"pure": 51.2, "1e17 per cm³": 51.2, "1e18 per cm³": 51.0, "1e19 per cm³": 49.1, "1e20 per cm³": 37.7, "1e21 per cm³": 18.3}, "defects_per_cm3_that_lower_it_by": {"a tenth": 2.7e+19, "half": 3.9e+20}, "with_1e20_defects_per_cm3": {"fall_at_300_K_percent": 26, "added_thermal_resistivity_at_300_K_m_K_per_kW": 7.0, "conductivity_at_300_K_with_part_of_the_scattering_W_per_m_K": {"the change of mass alone": 48.8, "the change of the bonds alone": 36.9}, "other_conductivities_W_per_m_K": {"at 200 K": {"pure": 83.3, "with_defects": 55.0}, "at 400 K": {"pure": 36.7, "with_defects": 29.1}, "at 600 K": {"pure": 22.6, "with_defects": 19.5}, "with boundaries that limit free paths to 20 nm, at 300 K": {"pure": 19.8, "with_defects": 15.7}, "with boundaries that limit free paths to 100 nm, at 300 K": {"pure": 33.2, "with_defects": 24.0}, "with boundaries that limit free paths to 1000 nm, at 300 K": {"pure": 44.8, "with_defects": 32.0}}, "below_which_half_of_the_heat_is_carried_by_relaxation_times_at_300_K": {"frequency_THz": {"pure": 6.8}, "free_path_nm": {"pure": 34}}, "mean_scattering_rates_of_phonons_at_300_K_per_ns": {"2 THz": {"by_the_defects": 1.2, "by_their_mass_alone": 0.027, "by_their_bonds_alone": 1.2, "in_the_pure_crystal": 53}, "3 THz": {"by_the_defects": 5.8, "by_their_mass_alone": 0.14, "by_their_bonds_alone": 5.9, "in_the_pure_crystal": 130}, "4 THz": {"by_the_defects": 17, "by_their_mass_alone": 0.43, "by_their_bonds_alone": 20, "in_the_pure_crystal": 290}, "6 THz": {"by_the_defects": 150, "by_their_mass_alone": 2.2, "by_their_bonds_alone": 190, "in_the_pure_crystal": 330}, "8 THz": {"by_the_defects": 150, "by_their_mass_alone": 9.2, "by_their_bonds_alone": 150, "in_the_pure_crystal": 370}, "12 THz": {"by_the_defects": 210, "by_their_mass_alone": 15, "by_their_bonds_alone": 210, "in_the_pure_crystal": 540}}}, "lowest_resonance": {"frequency_THz": 6.2}, "the_guest's_neighbours": [{"to": "3 O", "distance_Å": 1.41, "stretching_constant_eV_per_Å2": 19.8}, {"to": "3 O"}], "Mg's_neighbours_in_the_pure_crystal": [{"to": "6 O", "distance_Å": 2.1, "stretching_constant_eV_per_Å2": 1.3}], "principal_stiffnesses_against_moving_that_atom_alone_eV_per_Å2": {"B": [17.0, 43.7, 43.7], "Mg in the pure crystal": [12.3, 12.3, 12.3]}}, "PBEsol": {"mean_conductivity_at_300_K_without_free_carriers_W_per_m_K": {"pure": 50.5, "1e17 per cm³": 50.5, "1e18 per cm³": 50.3, "1e19 per cm³": 48.4, "1e20 per cm³": 36.9, "1e21 per cm³": 17.8}, "defects_per_cm3_that_lower_it_by": {"a tenth": 2.6e+19, "half": 3.7e+20}, "with_1e20_defects_per_cm3": {"fall_at_300_K_percent": 27, "added_thermal_resistivity_at_300_K_m_K_per_kW": 7.3, "conductivity_at_300_K_with_part_of_the_scattering_W_per_m_K": {"the change of mass alone": 48.0, "the change of the bonds alone": 36.1}, "other_conductivities_W_per_m_K": {"at 200 K": {"pure": 81.1, "with_defects": 53.3}, "at 400 K": {"pure": 36.2, "with_defects": 28.5}, "at 600 K": {"pure": 22.3, "with_defects": 19.2}, "with boundaries that limit free paths to 20 nm, at 300 K": {"pure": 20.0, "with_defects": 15.8}, "with boundaries that limit free paths to 100 nm, at 300 K": {"pure": 33.5, "with_defects": 24.1}, "with boundaries that limit free paths to 1000 nm, at 300 K": {"pure": 44.8, "with_defects": 31.8}}, "below_which_half_of_the_heat_is_carried_by_relaxation_times_at_300_K": {"frequency_THz": {"pure": 6.9}, "free_path_nm": {"pure": 30}}, "mean_scattering_rates_of_phonons_at_300_K_per_ns": {"2 THz": {"by_the_defects": 1.1, "by_their_mass_alone": 0.029, "by_their_bonds_alone": 1.1, "in_the_pure_crystal": 55}, "3 THz": {"by_the_defects": 5.1, "by_their_mass_alone": 0.15, "by_their_bonds_alone": 5.2, "in_the_pure_crystal": 150}, "4 THz": {"by_the_defects": 14, "by_their_mass_alone": 0.47, "by_their_bonds_alone": 17, "in_the_pure_crystal": 290}, "6 THz": {"by_the_defects": 140, "by_their_mass_alone": 2.4, "by_their_bonds_alone": 190, "in_the_pure_crystal": 310}, "8 THz": {"by_the_defects": 140, "by_their_mass_alone": 11, "by_their_bonds_alone": 150, "in_the_pure_crystal": 350}, "12 THz": {"by_the_defects": 220, "by_their_mass_alone": 14, "by_their_bonds_alone": 220, "in_the_pure_crystal": 550}}}, "lowest_resonance": {"frequency_THz": 6.3}, "the_guest's_neighbours": [{"to": "3 O", "distance_Å": 1.42, "stretching_constant_eV_per_Å2": 18.3}, {"to": "3 O"}], "Mg's_neighbours_in_the_pure_crystal": [{"to": "6 O", "distance_Å": 2.1, "stretching_constant_eV_per_Å2": 1.3}], "principal_stiffnesses_against_moving_that_atom_alone_eV_per_Å2": {"B": [14.5, 40.0, 40.0], "Mg in the pure crystal": [11.8, 11.8, 11.8]}}}, "structure": {"host": {"cell_in_Å": {"r²SCAN": {"a": 4.193}, "HSE06": {"a": 4.197}, "PBEsol": {"a": 4.208}}, "sites_in_r²SCAN": [["Mg", "4a", 0.0, 0.0, 0.0], ["O", "4b", 0.5, 0.5, 0.5]], "starting_structure": "a measured one from the Crystallography Open Database"}, "the_guest's_place_in_r²SCAN_as_fractions_of_the_cell": [0.124, 0.876, 0.876], "nearby_atoms_in_r²SCAN_in_Å_from_the_guest_with_x_along_a_and_y_in_the_plane_of_a_and_b": [["B", 0.0, 0.0, 0.0], ["O", 1.27, 0.44, 0.44], ["O", -0.44, -1.27, 0.44], ["O", -0.44, 0.44, -1.27], ["Mg", 1.68, -1.68, 0.54], ["Mg", -0.54, -1.68, -1.68], ["Mg", 1.68, 0.54, -1.68], ["O", 1.57, -1.57, -1.57], ["O", -0.52, 0.52, 2.74], ["O", -0.52, 2.74, 0.52], ["O", -2.74, 0.52, 0.52], ["Mg", 1.5, 2.66, 0.52], ["Mg", -2.66, -1.5, 0.52], ["Mg", -2.66, 0.52, -1.5], ["Mg", -0.52, 2.66, -1.5], ["Mg", 1.5, 0.52, 2.66], ["Mg", -0.52, -1.5, 2.66]]}, "notes": {"on all the methods": ["These values are for this defect alone, spread at random, with no clusters or precipitates. The higher concentrations may be far more than the crystal can dissolve.", "A charged defect comes with free carriers or with other defects that balance its charge, and their own scattering is left out, as is any heat that carriers conduct. For a shallow dopant, the free carriers can scatter more than the dopant does.", "The charge's pull on the ions is included only within the supercell. In 16 tests in r²SCAN, carrying it on to 11 Å by Coulomb's law typically raised the added resistivity by about 10% (from −4 to +21%), so it's probably a little low here, unless other charges screen that pull. The rates at the lowest frequencies typically rose by half, and at most nearly threefold, while some others fell. In 56 more tests it moved the lowest resonance by over 10% in about a tenth, and at most by a factor of two.", "In r²SCAN the guest has moved 0.9 Å off the site of the Mg that it replaces, so it isn't a plain substitution.", "Spin–orbit coupling is left out.", "In r²SCAN, the added resistivity at 1e20 per cm³ changes by 0.8% without the finest mesh of wavevectors, by relaxation times, and by 7.1% if the second neighbours' own force constants come from the strain alone.", "The pure crystal's own force constants and scattering rates were calculated once beforehand, in 138 core-hours, which the runs below leave out.", "VASP prints its BRMIX warning once in a charged cell's first, rough run, since that starts from neutral atoms' density. That one is harmless."]}, "run_times": ["r²SCAN relaxation in VASP, 3 runs (64 to 216 atoms): 306 to 1,623 s each on 32 vCPUs (AMD EPYC).", "r²SCAN relaxation in VASP (64 atoms): 62 s on 16 vCPUs (AMD EPYC).", "r²SCAN force constants in VASP (64 atoms): 1,156 s on 16 vCPUs (AMD EPYC).", "the change in the force constants, and the supercell's stability, 4 runs: 1 to 2 s each on 4 vCPUs (AMD EPYC, Intel Xeon).", "r²SCAN force constants in VASP, 2 runs (216 atoms): 1,776 to 3,108 s each on 32 vCPUs (Intel Xeon).", "the T-matrix, and the Boltzmann equation in phono3py, 3 runs: 287 to 333 s each on 16 vCPUs (Intel Xeon).", "the scattering's phase shifts, for any resonances, 3 runs: 77 to 84 s each on 16 vCPUs (AMD EPYC).", "HSE06 relaxation in VASP (64 atoms): 263 s on 16 vCPUs (AMD EPYC).", "HSE06 force constants in VASP (64 atoms): 1,375 s on 16 vCPUs (AMD EPYC).", "PBEsol relaxation in VASP (64 atoms): 55 s on 16 vCPUs (Intel Xeon).", "PBEsol force constants in VASP (64 atoms): 226 s on 16 vCPUs (AMD EPYC)."]}